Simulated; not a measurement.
{"formula": "Ra3CaTa2O9", "space_group": "P-3m1", "property": "refractive index and optical absorption", "method": {"name": "r²SCAN by independent particles, moved to HSE06's gap, without excitons, local fields, phonons or spin–orbit coupling", "program": "dft", "known_error": "In our tests on 54 crystals with direct gaps over 1.2 eV, it missed the refractive index measured below the gap by 3% on average, while Abbe numbers were about a quarter too high, and absorption near the edge was often only half the measured."}, "notes": ["The onsets share the error of HSE06's gap. In our tests on 35 oxides of early transition metals to which it gave over 4 eV, HSE06's gap was always wider than the measured one, mostly an edge of absorption, by 1.0 eV on average.", "The remaining notes are on the crystal's structure and ground state.", "Nearly all the compounds of Ra from which the hull is built are copies of like elements' compounds, so a missing competing phase is likelier than usual.", "In a wide-gap oxide of Ti, V, Nb, Ta, Mo or W, the gap in r²SCAN is typically 0 to 15% below the measured edge of absorption, by our tests."], "caution": "Some of these results are doubtful; see the notes after them.", "values": {"refractive_index_at_long_wavelengths": 2.03, "electronic_permittivity": 4.12, "refractive_index_at_589_nm": 2.07, "refractive_index_at_589_nm_by_polarisation": {"across c": 2.08, "along c": 2.05}, "birefringence_at_long_wavelengths": 0.02, "birefringence_at_589_nm": 0.022, "abbe_number": 37, "onset_of_direct_absorption_at_1_per_μm_eV": 5.15, "onset_above_band_gap_eV": 0.25, "onset_of_direct_absorption_at_10_per_μm_eV": 5.43, "direct_absorption_at_589_nm_per_μm": 0, "efficiency_of_an_ideal_solar_cell_0.5_μm_thick_by_direct_absorption_percent": 0.0}, "structure": {"cell": {"a": 5.977, "c": 7.372}, "sites": [["Ra", "1a", 0, 0, 0], ["Ra", "2d", "1/3", "2/3", 0.3331], ["Ca", "1b", 0, 0, 0.5], ["Ta", "2d", "1/3", "2/3", 0.832], ["O", "3e", 0.5, 0, 0], ["O", "6i", 0.1787, 0.8213, 0.6879]], "relaxed_in": "r²SCAN", "starting_structure": "a guess, made by putting other elements into another crystal's structure, with its cell estimated from like compounds, by learned potentials and a fit to DFT's volumes"}, "ground_state": {"method": "r²SCAN", "program": "dft", "energy_above_hull_meV_per_atom": 0, "magnetic_order": "none"}, "notes_on_the_results": {"notes": ["Every transition is moved up by 1.00 eV, which makes the least direct gap 5.01 eV, as in HSE06. The band gap in HSE06 is 4.91 eV, and without phonons nothing is absorbed between the two.", "The transition across r²SCAN's least direct gap, at Γ, is weak: its Kane energy 2|p|²/m is 0.18 eV, as a mean over polarisations (0.27 across c and 0.00 along c). That is summed over the 3 transitions within about 0.03 eV of the lowest. The first transition at that point whose mean Kane energy is 1 eV or more lies 0.17 eV higher.", "The polarisations' onsets lie close together: their spread, from where one reaches 1 per μm to where all do, is 0.04 eV.", "Up to 12 eV, the mean ε₂, smoothed by 0.1 eV, has peaks of 5.8 at 7.2 eV and 5.7 at 10.1 eV.", "Spin–orbit coupling, which is left out, narrows the least direct gap by 0.17 eV, and may move the onsets by as much."]}, "run_times": {"this_property": ["HSE06 single point with band energies (15 atoms, 36 k-points, bands at 3 k-points): 32 s on 16 vCPUs (Intel Xeon).", "r²SCAN single point with independent-particle optics, 2 runs (15 atoms, 100 k-points): 33 s (1 k-point for the optics, 58 empty bands) and 20 min (78 empty bands, k·p interpolation between the k-points) on 4 vCPUs (Intel Xeon).", "Together these used 91 vCPU-minutes."]}}